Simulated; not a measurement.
{"formula": "PdP2", "space_group": "C2/c", "property": "refractive index and optical absorption", "method": {"name": "r²SCAN by independent particles, moved to HSE06's gap, without excitons, local fields, phonons or spin–orbit coupling", "program": "dft", "known_error": "In our tests on 54 crystals with direct gaps over 1.2 eV, it missed the refractive index measured below the gap by 3% on average, while Abbe numbers were about a quarter too high, and absorption near the edge was often only half the measured."}, "notes": ["The onsets share the error of HSE06's gap. In our tests on nine compounds of Pd, Pt or Ir without moments, none an oxide, fluoride or chloride, HSE06 missed the measured gap by 0.3 eV on average, either way.", "Coordinates of k are in the reciprocal axes of the conventional cell."], "caution": "Some of these results are doubtful; see the notes after them.", "structure": {"cell": {"a": 6.895, "b": 5.864, "c": 5.887, "beta": 121.67}, "sites": [["Pd", "4c", 0.25, 0.25, 0], ["P", "8f", 0.1862, 0.1241, 0.334]], "relaxed_in": "r²SCAN", "starting_structure": "a calculated one from the Materials Project"}, "values": {"refractive_index_at_long_wavelengths": 4.03, "electronic_permittivity": 16.2, "refractive_index_at_589_nm": 4.24, "refractive_index_at_589_nm_by_polarisation": {"nearly perpendicular to the bc plane": 3.47, "along b": 4.46, "at 5° from c": 4.87}, "birefringence_at_long_wavelengths": 0.227, "birefringence_at_589_nm": 1.406, "abbe_number": null, "onset_of_direct_absorption_at_1_per_μm_eV": 1.39, "onset_above_band_gap_eV": 0.39, "onset_of_direct_absorption_at_10_per_μm_eV": 1.52, "direct_absorption_at_589_nm_per_μm": 34, "efficiency_of_an_ideal_solar_cell_0.5_μm_thick_by_direct_absorption_percent": 21.4}, "ground_state": {"method": "r²SCAN", "program": "dft", "energy_above_hull_meV_per_atom": 0, "magnetic_order": "none"}, "notes_on_the_results": {"notes": ["Every transition is moved up by 0.44 eV, which makes the least direct gap 1.39 eV, as in HSE06. The band gap in HSE06 is 1.00 eV, and without phonons nothing is absorbed between the two.", "The transition across r²SCAN's least direct gap, at a point near k = (0.54, 0, −0.64), is allowed: its Kane energy 2|p|²/m is 3.4 eV, as a mean over polarisations.", "Some polarisation reaches 1 per μm at 1.39 eV, and at 1.52 eV all of them do, a spread of 0.13 eV.", "Up to 8 eV, the mean ε₂, smoothed, has peaks of 14 at 2.0 eV and 18 at 3.9 eV.", "Light of 589 nm lies above the direct gap, so the index there is the real part of a complex one, which we haven't tested and which can change fast with the wavelength. The mean index doesn't rise from 656 nm to 486, where it is 4.78 and 3.99, so it has no Abbe number.", "Sunlight (AM1.5G) offers 48.3 mA/cm² above the band gap of 1.00 eV, of which a film 500 nm thick on a mirror, with no reflection at its front, absorbs 33.2. With only the radiative loss of a perfect absorber with that gap, a film's efficiency would be 21.4%. That counts only direct absorption. With so indirect a gap a real film also absorbs with a phonon's help, as silicon does, and could be far more efficient.", "The remaining notes are on the crystal's structure and ground state.", "At its size, the gap in r²SCAN is typically 20 to 40% too narrow, by our tests, and can be under half the real one."]}, "run_times": {"this_property": ["HSE06 single point with band energies (6 atoms, 150 k-points, bands at 10 k-points): 53 s on 16 vCPUs (AMD EPYC).", "r²SCAN single point with independent-particle optics, 2 runs (6 atoms, 300 k-points): 6 s (1 k-point for the optics, 19 empty bands) and 5.9 min (32 empty bands) on 4 vCPUs.", "Together these used 38 vCPU-minutes."]}}